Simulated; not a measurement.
{"property": "adsorption energy beyond DFT", "adsorbate": "Mo(CO)6", "adsorbate_name": "hexacarbonylmolybdenum", "adsorbate_formula": "C6MoO6", "surface": "bare TiN(100)", "series": ["Adsorption of the metal carbonyls on bare TiN(100), changing the metal", "Adsorption of compounds of Mo on bare TiN(100), changing the ligands", "Adsorption of Mo(CO)6 on the bare (100) faces of cubic nitrides and carbides, changing the compound", "Adsorption of Mo(CO)6 on the metals, nitrides and oxides that meet in selective deposition, changing the surface"], "definition": "The energy of the slab with one adsorbate, less those of the relaxed clean slab and the free adsorbate, so that a negative one means binding. It has no zero-point, thermal or spin–orbit term.", "slab": "The slab was cut from the bulk crystal, with 4 atomic layers. The lowest 2 are held at the bulk's places. Its cell has 52 Ti and 52 N, and one adsorbate on one side, which is 0.86 per nm².", "structures": "A value beyond DFT is from single points on r²SCAN+rVV10's lattice and structures, and not at its own minimum. The structure with the adsorbate is the lowest found in which it stays whole, from poses that learned potentials proposed. 1 of its C is bonded to 1 Ti of the surface; 4 of its O are each bonded to 1 Ti of the surface.", "methods": {"RPA": "Exact exchange and the RPA's correlation on PBEsol's orbitals, with PAW, cutoffs of 570 eV for the orbitals and 200 eV for the response, and the DFT code's own corrections for that cutoff and for the mesh. It takes the whole slab, without spin, in a cell 26 Å high, with a shifted 2×2 mesh, and the free adsorbate in a box. The slab has Fermi–Dirac smearing of 0.1 eV.", "the functionals": "Plane-wave PAW DFT, with a dipole correction and Gaussian smearing of 0.2 eV, extrapolated to none. r²SCAN+rVV10 relaxed the slabs at a cutoff of 570 eV with a shifted 2×2 mesh, and their energies are single points with a Γ-centred 3×3 mesh. rev-vdW-DF2 and vdW-DF2 each relaxed the lowest structure and its references again, with no search of its own (so a looser form may be lower in it) and with the slab scaled to its own lattice, at 510 eV (570 for vdW-DF2). The free adsorbate is in a box, at Γ with 0.01 eV of smearing, relaxed from a conformer that the learned potential OrbMol chose. The DFT code's cutoffs are the middle of a smooth edge, and its single points have its search for lower electronic states. The slab's runs have no spin, and that with the adsorbate was tested for a magnetic state."}, "known_errors": {"beyond DFT": "This sort of face and adsorbate is unchecked against measurements. In tests of convergence alone, a finer mesh or a higher response cutoff moved the RPA by 0.01 eV (1%) on average.", "the functionals": "Against 5 measured energies of small molecules on RuO₂, IrO₂ and TiN, r²SCAN+rVV10 failed our check. It missed them by 0.47 eV on average (41% of their mean), mostly binding too strongly. The other methods' errors in the energies were 31% in rev-vdW-DF2, 17% in vdW-DF2 and 36% in RPBE. None of those adsorbates had Mo. Against the RPA on its own structures, on Cu, Ru, Mo and TiN, r²SCAN+rVV10 bound molecules more strongly by 0.42 eV on average (44%, in 38 cases), and atoms and radicals by 0.45 eV (12%, in 17). rev-vdW-DF2 did so by 21% and 13%. In 70 random cases, two searches that were at least as thorough as this one differed by over 0.05 eV in five (by up to 1.2 eV, or about 50%), and in a sixth only one of them found a minimum with the molecule whole. So a lower structure is missed in a few per cent or more. In 25 cases, 1.3 to 2 times the area moved the energy by 0.02 eV on average (1%), and 0.19 at most. On ten metallic faces two more held layers moved CO's and O's energies by 0.06 eV on average (2%), and by 0.13 at most. "}, "adsorption_energy_eV": {"RPA": -0.74, "r²SCAN+rVV10": -1.65, "rev-vdW-DF2": -1.1, "vdW-DF2": -0.81}, "agreement": "All the methods agree on the sign.", "structure": {"about": "In Å, from the slab's nearest atom, with z along the outward normal.", "cell_ang": [[10.77, 0.0, 0.0], [0.0, 10.77, 0.0], [0.0, 0.0, 27.0]], "adsorbate": ["Mo 2.73 -1.82 3.55", "C 3.71 -0.14 3.01", "O 4.21 0.73 2.40", "C 1.28 -0.84 4.71", "O 0.49 -0.30 5.32", "C 3.62 -2.40 5.29", "O 4.12 -2.73 6.26", "C 1.47 -0.98 1.90", "O 0.44 -0.31 2.04", "C 4.18 -2.79 2.64", "O 5.09 -3.40 2.20", "C 1.56 -3.37 3.02", "O 0.95 -4.16 2.42"], "nearest_atoms_of_the_slab": ["Ti 0.00 0.00 0.00", "Ti 2.48 -1.66 0.16", "Ti 5.02 -3.35 -0.05", "Ti 4.21 0.82 -0.04", "Ti 0.86 -4.20 -0.04", "N 0.40 -2.15 -0.05", "N 2.14 0.46 -0.04", "N 7.09 -2.93 0.02", "N 5.43 -5.43 0.02", "N 4.61 -1.26 0.02", "N 2.94 -3.78 0.02", "N 6.27 1.22 0.03", "N 1.28 -6.25 0.03", "N -2.04 -0.44 0.04", "N -0.38 2.05 0.04", "N 3.77 2.88 0.04", "N -1.22 -4.59 0.03", "Ti 7.50 -5.00 -0.11", "Ti -1.62 -2.52 -0.11", "Ti 1.70 2.46 -0.11", "Ti 6.68 -0.86 -0.11", "Ti 3.35 -5.83 -0.10"]}, "run_times": ["the RPA on PBEsol's orbitals, in the DFT code, 2 runs (104 to 117 atoms): 297 to 315 s each on one H200.", "the RPA on PBEsol's orbitals, for the free adsorbate, in the DFT code (13 atoms): 70 s on one H200."]}